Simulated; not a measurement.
{"formula": "RbBrCl2", "space_group": "R-3m", "property": "spin–orbit splittings at the band edges", "method": {"name": "r²SCAN with spin–orbit coupling", "program": "dft", "known_error": "In our tests on 11 semiconductors with no atom heavier than tellurium, r²SCAN's split-off energies were typically 5% under the measured ones (in Carrier and Wei, arXiv:cond-mat/0403409), while its gaps are usually too narrow, and its spin splittings have had only one test against measurement (Sakano et al., arXiv:1205.3005)."}, "notes": ["The bands, and so the gap, were made self-consistent with spin–orbit coupling, with no atom moved.", "The crystal has an inversion, which with time reversal keeps every level twofold, so no band's spins are split.", "Coordinates of k are in the reciprocal axes of the conventional cell.", "The remaining notes are on the crystal's structure and ground state.", "The gap of a halide in r²SCAN+rVV10 is typically 25 to 35% too narrow, by our tests."], "structure": {"cell": {"a": 5.932, "c": 11.512}, "sites": [["Rb", "3a", 0, 0, 0], ["Br", "3b", 0, 0, 0.5], ["Cl", "6c", 0, 0, 0.2913]], "relaxed_in": "r²SCAN+rVV10", "starting_structure": "a calculated one from the Alexandria database"}, "values": {"r²SCAN_gap_without_the_coupling_eV": 2.55, "r²SCAN_gap_with_the_coupling_eV": 2.51, "valence_top_at": "zone-boundary point k = (0, 0, 1.5)", "conduction_bottom_at": "near k = (0, 0, 0.62)", "valence_spin_splitting_meV": 0, "valence_spin_splitting_coefficient_α_eV_Å": 0, "conduction_spin_splitting_meV": 0, "conduction_spin_splitting_coefficient_α_eV_Å": 0}, "ground_state": {"method": "r²SCAN+rVV10", "program": "dft", "energy_above_hull_meV_per_atom": 0, "magnetic_order": "none"}, "notes_on_the_results": {"notes": ["Without the coupling, neither edge is a threefold level that lies clear of the other bands, so no split-off energy is given."]}, "run_times": {"this_property": ["r²SCAN single point, 2 runs (4 atoms): 3 s (80 k-points) and 5 s (7×7×7 k-mesh) on 4 vCPUs (AMD EPYC).", "r²SCAN single point with band energies, 2 runs (4 atoms, 80 k-points): 4 s (bands at 74 k-points) and 4 s (bands at 35 k-points) on 4 vCPUs (AMD EPYC).", "r²SCAN+SOC single point with band energies (4 atoms, 80 k-points, with a search for the band edges over many further k-points): 3 s on 16 vCPUs (Intel Xeon).", "Together these used 1.9 vCPU-minutes."]}}